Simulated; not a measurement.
{"formula": "Sr3RuN3", "space_group": "P6_3/m", "property": "Mössbauer parameters", "of": {"nucleus": "99Ru"}, "method": {"name": "r²SCAN", "program": "dft", "known_error": "In our tests its isomer shifts missed 11 measured ones by 0.06 mm/s on average, of a range of 1.9."}, "notes": ["The parameters are for atoms at rest. Velocities are for the γ ray of 89.4 keV. The coupling is eQVzz, for the excited level's tabulated quadrupole moment Q of +231 mb (Stone, IAEA, INDC(NDS)-0833, 2021).", "The hyperfine field rests on the calculated magnetic order, leaves out its orbital and dipolar parts, which can be as large, and isn't given as a value. In our tests on two oxides, with parallel spins, it was 0.9 and 2.9 times the measured one.", "The isomer shift is against Ru metal, from the density at the nucleus by a straight line that is fitted to the measured shifts of 11 sites. Four of those are complex ions, which we calculated in salts of our own choice. We haven't compared this nucleus's calculated couplings with measured ones.", "The gradients are those of the magnetic state, whose order, uneven filling of the orbitals or slight distortion can give a site a gradient or an asymmetry that the structure's symmetry forbids.", "The gradient at Ru depends on how its open d shell is filled, which spin–orbit coupling, left out here, can change. In our tests on four salts of Fe with nearly degenerate d orbitals, the splittings were mostly 1.6 to 3 times too large.", "The remaining notes are on the crystal's structure and ground state.", "r²SCAN can give a metal moments that are too large, or that the real one lacks, and can choose the wrong order."], "caution": "The crystal's structure or ground state is in some doubt; see the notes after the results.", "structure": {"cell": {"a": 7.787, "c": 5.266}, "sites": [["Sr", "6h", 0.357, 0.0916, 0.25], ["Ru", "2c", "1/3", "2/3", 0.25], ["N", "6h", 0.1092, 0.6908, 0.25]], "relaxed_in": "r²SCAN", "starting_structure": "a calculated one from the Materials Project"}, "values": {"sites": {"Ru": {"isomer_shift_mm_per_s": 0.42, "quadrupole_coupling_mm_per_s": 0.29, "Vzz_1e21_V_per_m2": 3.72, "asymmetry": 0, "Vzz_axis": "along c", "contact_hyperfine_field_T": null}}}, "ground_state": {"method": "r²SCAN", "program": "dft", "energy_above_hull_meV_per_atom": 0, "magnetic_order": "antiferromagnetic"}, "notes_on_the_results": {"notes": ["At Ru the calculation gives a contact hyperfine field of size 19.7 T.", "By Löwdin's projections, Ru's d orbitals hold 6.70 electrons, and dxy + dx²−y² − (dxz + dyz)/2 − dz² is −0.79, with z along the axis of Vzz. These counts move charge from anions to cations, so they compare only between sites with like neighbours, and to about 0.03 electron. A positive imbalance makes Vzz more positive, but uneven p orbitals, which aren't counted, often outweigh it.", "The remaining notes are on the crystal's structure and ground state.", "The ground state's bands, in r²SCAN, touch or overlap only slightly, and that functional can close a real gap.", "The ground state leaves out spin–orbit coupling, which is strong on Ru, and can change or remove the moments, and with them the order and any gap."]}, "run_times": {"this_property": ["r²SCAN single point with electric field gradients, 2 runs (28 atoms, spin-polarised): 42 s (108 k-points) and 58 s (192 k-points) on 16 vCPUs (AMD EPYC).", "r²SCAN single point (28 atoms, 192 k-points, spin-polarised): 63 s on 16 vCPUs (AMD EPYC).", "Together these used 43 vCPU-minutes."]}}